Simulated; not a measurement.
{"formula": "Co2FeSi", "space_group": "Fm-3m", "property": "the formation energy and the cohesive energy", "method": {"name": "the RPA on formation and cohesion, starting from the crystal as relaxed in r²SCAN", "program": "VASP 6.6.1", "as_run": ["VASP calculated the energy by the RPA, with exact exchange, on r²SCAN's orbitals, for the structure that r²SCAN relaxed, and moved no atom."], "by_quantity": ["formation energy: RPA; from ferromagnetic hcp Co", "cohesive energy: RPA"], "in_general": "Exact exchange plus correlation in the random-phase approximation (RPA), on r²SCAN's orbitals, for the relaxed crystal, its elements and most free atoms, without vibrations. It takes metals and magnets. In our tests it missed 41 measured formation enthalpies by 0.05 eV per atom on average, and r²SCAN by 0.07. Twelve light insulators' cohesive energies were 0.1 to 0.4 eV per atom below the measurements in Goldzak et al. (2022). VASP gives the exchange and correlation energies. In a second check, our DFT code repeats them for the crystal and most elements, but no free atom. Our own scripts combine and extrapolate runs with several cutoffs, k-meshes, boxes and frozen cores.", "caveats": ["In our two tests on magnetic alloys the RPA was no surer than r²SCAN: both came within 0.02 eV per atom of CoPt's measured formation enthalpy, and bound FePt about 0.1 too strongly.", "The error is judged from the changes with the k-mesh and from tests against a second program. The cohesive energy's error also has an allowance for the free atoms, which is largest, and partly a guess, for an open d shell. Both errors leave out the RPA's own error.", "The RPA's orbitals, r²SCAN's and not PBEsol's, were chosen here partly because they matched measured energies and volumes slightly better, in tests that may have included this crystal."]}, "notes": ["VASP calculated the energy by the RPA, with exact exchange, on r²SCAN's orbitals, for the structure that r²SCAN relaxed, and moved no atom.", "In our two tests on magnetic alloys the RPA was no surer than r²SCAN: both came within 0.02 eV per atom of CoPt's measured formation enthalpy, and bound FePt about 0.1 too strongly.", "The energy of Co₂FeSi is raised by an estimated 0.04 eV per atom, in step with its pure elements' when their magnetism is taken from PBEsol's orbitals, which give truer moments.", "Each code has its own such shift, which cancels in a formation energy as far as the atoms keep their elements' moments.", "The exact exchange has a correction for the frozen outer core of Si, from separate runs with and without those shells in the valence.", "The error is judged from the changes with the k-mesh and from tests against a second program. The cohesive energy's error also has an allowance for the free atoms, which is largest, and partly a guess, for an open d shell. Both errors leave out the RPA's own error. The calculations went as far as 125 k-points for Co₂FeSi, with reduced cutoffs on the finest mesh."], "values": {"formation_energy_by_the_RPA_in_eV_per_atom": "-0.29 (from ferromagnetic hcp Co)", "cohesive_energy_by_the_RPA_in_eV_per_atom": 4.57}, "structure": {"cell": {"a": 5.6}, "sites": [["Co", "8c", 0.25, 0.25, 0.25], ["Fe", "4a", 0, 0, 0], ["Si", "4b", 0.5, 0.5, 0.5]], "relaxed_in": "r²SCAN", "starting_structure": "a calculated one from the Materials Project"}, "notes_on_the_results": {"notes": ["Formation energy by the RPA: −0.29 ± 0.06 eV per atom, from ferromagnetic hcp Co (space group P6_3/mmc), ferromagnetic bcc Fe (space group Im-3m) and Si (space group Fd-3m), whose energies were found beforehand. r²SCAN makes the moments of metallic Co too large, so the magnetic part of its energy is the RPA's on PBEsol's orbitals, which in VASP raises the metal's energy by 0.09 eV for each Co atom. r²SCAN makes the moments of metallic Fe too large, so the magnetic part of its energy is the RPA's on PBEsol's orbitals, which in VASP raises the metal's energy by 0.03 eV for each Fe atom. Solid Co, Fe and Si are as r²SCAN+rVV10 relaxed them.", "r²SCAN itself gives a formation energy of −0.416 eV per atom, from ferromagnetic fcc Co (space group Fm-3m, lower in r²SCAN than its usual form). From the RPA's forms of the elements it would give about −0.43.", "Cohesive energy by the RPA: 4.57 ± 0.35 eV per atom, from free atoms, without zero-point motion. For comparison, it gives 4.2 ± 0.6 for ferromagnetic hcp Co, 4.2 ± 0.6 for ferromagnetic bcc Fe and 4.46 for Si, in eV per atom.", "r²SCAN itself gives a cohesive energy of 5.11 eV per atom.", "Co₂FeSi was run with spin, in the magnetic order that it was relaxed in, and r²SCAN's orbitals give it up to 3.1 μB on an atom."], "on_the_method": {"uncertainty_of_the_calculation": {"formation energy": "0.06 eV per atom", "cohesive energy": "0.35 eV per atom"}}}, "run_times": {"this_calculation": ["Choice of k-meshes: 2 s on 4 vCPUs (AMD EPYC).", "VASP, r²SCAN ground state, 2 runs (4 atoms, spin-polarised): 14 s (3×3×3 k-mesh) and 2.9 min (18×18×18 k-mesh) on 16 vCPUs (AMD EPYC).", "VASP, RPA@r²SCAN total energy with its ground state (4 atoms, 3×3×3 k-mesh, 460 eV cutoff, all bands, 307 eV response cutoff, spin-polarised): 4.9 min on 16 vCPUs (AMD EPYC).", "VASP, EXX@r²SCAN energy with its ground state, 2 runs (4 atoms, 3×3×3 k-mesh, spin-polarised): 34 to 35 s each on 16 vCPUs.", "VASP, RPA@r²SCAN total energy at reduced cutoffs with its ground state, 2 runs (4 atoms, 380 eV cutoff, bands to 220 eV, 150 eV response cutoff, spin-polarised): 1.7 min (3×3×3 k-mesh) and 4.7 min (4×4×4 k-mesh) on 16 vCPUs (AMD EPYC).", "VASP, RPA@r²SCAN total energy at reduced cutoffs with its ground state (4 atoms, 5×5×5 k-mesh, 380 eV cutoff, bands to 220 eV, 150 eV response cutoff, spin-polarised): 8.3 min on 32 vCPUs (Intel Xeon).", "Together these used 8.6 vCPU-hours."]}}